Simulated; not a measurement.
{"formula": "RbCaVS4", "space_group": "P2_1/m", "property": "refractive index and optical absorption", "method": {"name": "r²SCAN+rVV10 by independent particles, moved to HSE06's gap, without excitons, local fields, phonons or spin–orbit coupling", "program": "dft", "known_error": "In our tests on 54 crystals with direct gaps over 1.2 eV, it missed the refractive index measured below the gap by 3% on average, while Abbe numbers were about a quarter too high, and absorption near the edge was often only half the measured."}, "notes": ["The onsets share the error of HSE06's gap. We have no test on such crystals, and in our tests on other compounds of early transition metals HSE06 was usually wider than the measured gap, mostly an edge of absorption, by 0.4 to 1.0 eV.", "The remaining notes are on the crystal's structure and ground state.", "The gap in r²SCAN+rVV10 is typically 20 to 30% too narrow, by our tests."], "structure": {"cell": {"a": 6.468, "b": 6.655, "c": 8.918, "beta": 108.51}, "sites": [["Rb", "2e", 0.2257, 0.25, 0.4334], ["Ca", "2e", 0.2713, 0.25, 0.9542], ["V", "2e", 0.7077, 0.25, 0.8223], ["S", "2e", 0.9035, 0.25, 0.0637], ["S", "2e", 0.9054, 0.25, 0.67], ["S", "4f", 0.5086, 0.0036, 0.2196]], "relaxed_in": "r²SCAN+rVV10", "starting_structure": "a calculated one from the Alexandria database"}, "values": {"refractive_index_at_long_wavelengths": 2.33, "electronic_permittivity": 5.44, "refractive_index_at_589_nm": 2.58, "refractive_index_at_589_nm_by_polarisation": {"nearly perpendicular to the ab plane": 2.48, "at 5° from a": 2.61, "along b": 2.64}, "birefringence_at_long_wavelengths": 0.091, "birefringence_at_589_nm": 0.158, "abbe_number": null, "onset_of_direct_absorption_at_1_per_μm_eV": 2.69, "onset_above_band_gap_eV": 0.36, "onset_of_direct_absorption_at_10_per_μm_eV": 2.77, "direct_absorption_at_589_nm_per_μm": 0, "efficiency_of_an_ideal_solar_cell_0.5_μm_thick_by_direct_absorption_percent": 8.0}, "ground_state": {"method": "r²SCAN+rVV10", "program": "dft", "energy_above_hull_meV_per_atom": 4, "magnetic_order": "none"}, "notes_on_the_results": {"notes": ["Every transition is moved up by 0.73 eV, which makes the least direct gap 2.39 eV, as in HSE06. The band gap in HSE06 is 2.33 eV, and without phonons nothing is absorbed between the two.", "The transition across r²SCAN+rVV10's least direct gap, at Γ, is forbidden or nearly so: its Kane energy 2|p|²/m is under 0.01 eV. The first transition at that point whose mean Kane energy is 1 eV or more lies 1.06 eV higher.", "Some polarisation reaches 1 per μm at 2.67 eV, and at 2.87 eV all of them do, a spread of 0.20 eV. The first polarisation lies along b and the last at 47° from a, 90° apart.", "Up to 9 eV, the mean ε₂, smoothed by 0.1 eV, has peaks of 5.7 at 3.3 eV, 7.1 at 4.3 eV and 5.5 at 5.3 eV.", "The mean index rises by 0.3395 from 656 to 486 nm, for an Abbe number of 4.7, which doesn't count, since the crystal absorbs at or near those wavelengths.", "Sunlight (AM1.5G) offers 8.5 mA/cm² above the band gap of 2.33 eV, of which a film 500 nm thick on a mirror, with no reflection at its front, absorbs 4.3 by direct transitions. With only the radiative loss of a perfect absorber with that gap, a film's efficiency would be 8.0%."]}, "run_times": {"this_property": ["HSE06 single point with band energies (14 atoms, 24 k-points, bands at 6 k-points): 15 s on 16 vCPUs (AMD EPYC).", "r²SCAN+rVV10 single point with independent-particle optics (14 atoms, 54 k-points, 142 bands, k·p interpolation between the k-points): 2.8 min on 4 vCPUs (Intel Xeon).", "r²SCAN+rVV10 single point with independent-particle optics (14 atoms, 54 k-points, 1 k-point for the optics, 46 empty bands): 39 s on 4 vCPUs (Intel Xeon).", "Together these used 18 vCPU-minutes."]}}